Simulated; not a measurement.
{"material": "amorphous In₅₇Mg₃₀Al₁₃ oxide", "nominal_atomic_percent": {"Al": 5.53, "In": 24.26, "Mg": 12.77, "O": 57.45}, "how_its_cells_were_made": "The learned potential PET-MAD-S 1.6 cooled 6 melts of about 101 atoms (starting temperature 3000 to 3400 K) at 65 to 75 K/ps, with its pressure corrected to DFT's, to 45% of their starting temperature, and then to 300 K in a few ps. VASP, in r²SCAN+rVV10 without spin, then relaxed each glass's atoms and volume at 0 K. Springs kept the hot anions from pairing. So fast a quench leaves more disorder than a real glass has, and the composition may really crystallise or unmix.", "cell": "Number 4 of 6. One cell's values scatter about the glass's.", "atoms_in_the_cell": {"Al": 5, "In": 25, "Mg": 13, "O": 58}, "structure": {"method": "A learned potential's quench, last relaxed in r²SCAN+rVV10 by our DFT code.", "cubic_cell_side_angstrom": 10.77, "positions_angstrom": {"Al": [[2.04, 3.8, 9.91], [2.87, 8.69, 8.05], [2.61, 7.99, 5.21], [3.22, 2.32, 7.05], [1.13, 0.78, 2.06]], "In": [[0.01, 3.92, 7.49], [3.06, 5.68, 2.32], [0.69, 8.27, 2.33], [8.7, 9.78, 8.55], [0.82, 0.55, 7.14], [6.72, 1.42, 0.47], [5.36, 4.39, 10.3], [0.61, 6.7, 9.73], [0.2, 5.71, 4.29], [6.13, 7.54, 1.43], [3.93, 2.54, 1.85], [0.07, 4.59, 1.33], [0.78, 2.77, 4.52], [5.67, 7.48, 4.64], [3.7, 9.6, 1.56], [3.23, 0.42, 4.18], [6.0, 6.8, 8.12], [1.08, 9.88, 10.14], [10.49, 7.93, 6.38], [8.08, 5.2, 5.21], [5.34, 10.27, 6.56], [8.63, 2.36, 3.14], [5.69, 2.93, 5.37], [9.95, 1.73, 10.35], [6.45, 10.6, 3.62]], "Mg": [[6.0, 4.67, 2.7], [5.72, 9.47, 9.54], [3.53, 6.91, 10.58], [8.45, 4.21, 10.45], [7.81, 4.08, 8.08], [9.72, 10.52, 4.31], [3.44, 1.1, 9.55], [8.73, 7.4, 2.9], [8.43, 1.46, 6.45], [6.23, 1.62, 8.39], [3.2, 4.84, 5.16], [8.5, 7.1, 10.02], [8.97, 9.88, 1.19]], "O": [[4.07, 3.66, 6.37], [9.1, 5.04, 6.98], [6.82, 2.98, 9.68], [1.29, 4.5, 5.71], [8.04, 8.0, 1.01], [7.25, 5.53, 9.46], [1.92, 7.85, 6.83], [1.87, 10.08, 2.86], [9.29, 6.93, 4.95], [3.64, 3.07, 10.53], [7.21, 8.31, 9.0], [4.79, 8.48, 0.12], [10.37, 2.12, 6.39], [7.05, 3.71, 4.05], [1.25, 4.96, 8.74], [6.95, 6.41, 3.26], [9.71, 3.96, 4.12], [4.97, 5.78, 1.23], [8.27, 0.17, 10.33], [10.35, 6.38, 2.39], [3.56, 9.47, 5.33], [10.28, 9.99, 6.13], [9.03, 3.15, 1.22], [7.04, 2.8, 6.89], [10.62, 1.28, 3.35], [6.32, 6.12, 6.17], [5.91, 3.17, 1.4], [8.13, 0.91, 4.63], [1.45, 4.53, 3.02], [2.14, 5.36, 0.32], [7.67, 0.57, 2.1], [7.27, 0.15, 7.53], [10.48, 0.19, 8.86], [5.34, 8.81, 2.89], [5.17, 0.97, 4.95], [3.67, 6.69, 4.64], [9.77, 5.65, 10.56], [2.23, 1.51, 5.76], [9.37, 3.16, 8.97], [2.32, 10.36, 8.33], [5.34, 0.54, 9.98], [6.59, 9.2, 5.27], [4.19, 4.16, 3.44], [1.08, 7.69, 4.42], [4.47, 1.22, 7.61], [2.14, 2.48, 8.44], [4.66, 8.72, 7.91], [4.64, 0.58, 2.39], [10.67, 0.27, 0.91], [2.26, 1.92, 2.91], [2.27, 8.01, 9.55], [9.6, 9.17, 2.96], [4.47, 5.88, 9.15], [0.86, 2.95, 0.21], [2.53, 0.25, 0.42], [9.94, 7.92, 8.42], [10.76, 8.38, 0.28], [2.69, 7.66, 1.75]]}}, "density": {"method": "The volume that VASP's r²SCAN+rVV10 gave after the learned potential's quench.", "known_error": "It was 4% from the measured density (root mean square) in 45 oxide glasses and dense films.", "g_per_cm3": 5.65}, "thermal_conductivity": {"method": "Calculated by the harmonic theory of Allen and Feldman, in r²SCAN+rVV10 without spin, by our plane-wave PAW DFT code. That relaxed the cell's atoms again at its volume, to 0.003 eV/Å, and found its force constants by perturbation theory, at 500 eV and Γ. They were interpolated to 4×4×4 wavevectors, with the long-ranged forces of the Born charges. A mode's diffusivity sums its couplings to the others by the heat flux, and we gave that sum's delta function a Gaussian's standard deviation of 1.1 meV, which is four spacings of the lower half of the modes. The modes have Bose–Einstein statistics, and the structure is frozen at every temperature. Anharmonicity, the long free paths of sound waves, any electrons' heat and a film's interfaces are left out.", "known_error": "It usually reads low, and it failed its check on films. For about 55 bulk oxide glasses at room temperature, it gave a median 0.8 of the measured value, and 0.65 to 1.1 for eight in ten. About a quarter of those were measured as diffusivities, which we multiplied by our own heat capacities. For 19 oxide and nitride films the median was 0.8 too, but that range was 0.5 to 1.6, and it predicted the changes between one laboratory's films no better than assuming none. In–Zn and In–Ga–Zn oxides read 0.45 to 0.75, and no oxide of Hf or Zr could be checked. Other temperatures are nearly unchecked, and the cold values can be much lower still, as Si₃N₄'s was at 100 K.", "at_300_k_w_per_m_k": 0.847, "along_x_y_and_z_at_300_k_w_per_m_k": [0.823, 0.885, 0.832], "by_temperature_w_per_m_k": {"100 K": 0.412, "150 K": 0.58, "200 K": 0.703, "250 K": 0.788, "300 K": 0.847, "400 K": 0.917, "500 K": 0.955, "600 K": 0.978}}, "dielectric_response": {"method": "Perturbation theory in r²SCAN+rVV10 by our DFT code, on a shifted 2×2×2 mesh, with the ions' part from the harmonic modes at Γ. One soft mode can dominate that part in a cell.", "known_error": "These weren't themselves checked against measurements. In 356 oxide cells both constants were a median 2% above those of a method in VASP, whose static constant erred by about 25% against measured oxides. That one was 1.6 to 1.8 times too high for five of nine films with much La or Zr, and only 0.4 to 0.6 of the four highest measured constants, those of Nb₂O₅, SrTa₂O₆, LaLuO₃ and a bismuth borate.", "electronic_dielectric_constant": 3.9, "static_dielectric_constant": 12.5, "mean_born_charges_e": {"Al": 2.77, "In": 3.17, "Mg": 2.02, "O": -2.06}}, "run_times": ["r²SCAN+rVV10 relaxation, perturbation theory with a field and Allen–Feldman sums in our DFT code (101 atoms): 527 s on 16 vCPUs (AMD EPYC)."]}